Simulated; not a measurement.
{"formula": "Li6O(PO4)Br", "space_group": "F-43m", "property": "Seebeck coefficient against doping and temperature", "of": {"carriers": "holes"}, "method": {"name": "Boltzmann equation at a constant relaxation time, on r²SCAN's bands with spin–orbit coupling", "program": "The DFT code and BoltzTraP2 26.3.1", "known_error": "In our only tests with gaps over 1 eV in r²SCAN, on three oxides and TiCoSb, whose gaps reach 2.2 eV, it fell short of all 14 measured coefficients, typically by a third."}, "notes": ["BoltzTraP2 interpolated the bands from 37 k-points that symmetry leaves distinct, and misses further points near the edges by about 1 meV.", "Each mass is that of one parabolic band with as many holes and the same conductivity or Seebeck coefficient.", "While one sign of carrier conducts, the coefficient depends on how the relaxation time changes with energy, and not on its length. The second set of values has scattering in proportion to the density of states, which in doped crystals missed measurements by more, nearly always falling short, and sometimes had the wrong sign.", "Doping only moves the Fermi level in the static crystal's bands, which is crude at 10²¹ per cm³. Phonon drag and polarons are left out, and whether the crystal can be so doped or so heated isn't calculated.", "The remaining notes are on the crystal's structure and ground state.", "The gap in r²SCAN is typically 20 to 30% too narrow, by our tests."], "caution": "Some of these results are doubtful; see the notes after them.", "values": {"net_doping_per_cm3": [1e+18, 1e+19, 1e+20, 1e+21], "seebeck_coefficient_microvolt_per_K": {"300 K": [833, 635, 437, 241], "600 K": [903, 705, 507, 309], "900 K": [943, 744, 546, 348]}, "seebeck_coefficient_with_scattering_by_density_of_states_microvolt_per_K": {"300 K": [798, 599, 402, 217], "600 K": [980, 782, 584, 391], "900 K": [998, 800, 602, 403]}, "conductivity_over_relaxation_time_1e18_per_ohm_m_s": {"300 K": [0.00077, 0.0077, 0.076, 0.69], "600 K": [0.00042, 0.0042, 0.042, 0.4], "900 K": [0.00035, 0.0035, 0.035, 0.34]}, "fermi_level_below_the_valence_band_top_eV": {"300 K": [-0.2, -0.14, -0.08, -0.02], "600 K": [-0.46, -0.34, -0.22, -0.1], "900 K": [-0.73, -0.55, -0.37, -0.19]}, "conductivity_mass_in_electron_masses": {"300 K": [37, 37, 37, 41], "600 K": [67, 67, 67, 70], "900 K": [81, 81, 81, 83]}, "seebeck_mass_in_electron_masses": {"300 K": [14, 14, 14, 14], "600 K": [12, 12, 12, 12], "900 K": [11, 11, 11, 11]}, "highest_power_factor_over_relaxation_time_1e10_W_per_m_K2_s": {"300 K": 4.0, "600 K": 3.9, "900 K": 4.1}, "doping_at_that_power_factor_per_cm3": {"300 K": 1e+21, "600 K": 1e+21, "900 K": 1e+21}, "seebeck_coefficient_at_that_power_factor_microvolt_per_K": {"300 K": 241, "600 K": 309, "900 K": 348}, "gap_of_these_bands_eV": 6.11}, "structure": {"cell": {"a": 8.271}, "sites": [["Li", "24f", 0.2329, 0, 0], ["P", "4c", 0.25, 0.25, 0.25], ["O", "4a", 0, 0, 0], ["O", "16e", 0.3579, 0.3579, 0.3579], ["Br", "4d", 0.75, 0.75, 0.75]], "relaxed_in": "r²SCAN", "starting_structure": "a calculated one from the Materials Project"}, "ground_state": {"method": "r²SCAN", "program": "dft", "energy_above_hull_meV_per_atom": 0, "magnetic_order": "none"}, "notes_on_the_results": {"notes": ["The holes are so heavy that they may hop rather than move in bands, which the calculation assumes.", "The bands have a gap of 6.11 eV, against a gap of 6.16 eV without spin–orbit coupling.", "Within 0.3 eV of their top, the valence bands have maxima at Γ (one valley, shared by 2 bands), at W (6 valleys, in one spin–orbit branch, 0.06 eV lower), at Γ (one valley, 0.12 eV lower) and at L (4 valleys, 0.23 eV lower). Valleys with a barrier of under 15 meV between them count as one. Where the coupling parts the spins, a valley that is named for a point may lie beside it.", "The highest power factor is sought among the dopings of 10¹⁷ to 10²¹ per cm³ that give the coefficient the carriers' own sign, and leave the Fermi level within 0.5 eV of the gap. At 300, 600 and 900 K it is still rising at one of those limits."]}, "run_times": {"this_property": ["r²SCAN+SOC single point with band energies, 2 runs (13 atoms, 4×4×4 k-mesh): 6 s (bands at 20 k-points) and 8 s (bands at 34 k-points) on 16 vCPUs (AMD EPYC).", "r²SCAN+SOC single point with band energies (13 atoms, 4×4×4 k-mesh, bands at 7 k-points): 11 s on 4 vCPUs (AMD EPYC).", "BoltzTraP2, band interpolation and Boltzmann transport (13 atoms, 14 bands, 37 irreducible k-points): 8 s on 4 vCPUs (Intel Xeon).", "BoltzTraP2, band interpolation and search for valleys (13 atoms, 14 bands, 37 irreducible k-points): 4 s on 4 vCPUs (Intel Xeon).", "Together these used 5.3 vCPU-minutes."]}}